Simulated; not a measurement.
{"formula": "Rb2Hg(SeO3)2", "space_group": "R-3m", "property": "band gap", "method": {"name": "HSE06, without phonons or spin–orbit coupling, but for the values that name the coupling", "program": "dft", "known_error": "In our tests on 150 semiconductors to which it gave 1 to 4 eV, HSE06 missed the measured gap by 0.3 eV on average, and was up to about 1 eV too narrow in ionic ones."}, "notes": ["HSE06's band edges were sought on its k-mesh, at points where the ground state's bands lie at or near their edges, and where its own levels pointed to a narrower gap. So a place that symmetry doesn't fix is usually taken from those bands, and is only rough.", "The change that spin–orbit coupling makes to the gap is from HSE06 made self-consistent with it.", "Coordinates of k are in the reciprocal axes of the conventional cell."], "values": {"band_gap_eV": 3.69, "gap_type": "indirect", "valence_top_at": "near k = (0.25, 0.25, 0.75)", "conduction_bottom_at": "Γ", "least_direct_gap_eV": 3.76, "least_direct_gap_at": "Γ", "band_gap_with_spin_orbit_eV": 3.67, "least_direct_gap_with_spin_orbit_eV": 3.71}, "structure": {"cell": {"a": 5.799, "c": 19.912}, "sites": [["Rb", "6c", 0, 0, 0.1975], ["Hg", "3a", 0, 0, 0], ["Se", "6c", 0, 0, 0.3764], ["O", "18h", 0.1532, 0.8468, 0.587]], "relaxed_in": "r²SCAN", "starting_structure": "a calculated one, made by putting other elements into a structure from the Materials Project or the Crystallography Open Database and relaxing it with the learned potential PET-OMat"}, "ground_state": {"method": "r²SCAN", "program": "dft", "energy_above_hull_meV_per_atom": 10, "band_gap_eV": 2.6, "band_gap_with_spin_orbit_eV": 2.55, "magnetic_order": "none"}, "run_times": {"this_property": ["HSE06 single point (11 atoms, 4×4×4 k-mesh): 12 s on 16 vCPUs (Intel Xeon).", "HSE06 single point with band energies (11 atoms, 25 k-points, bands at 2 k-points): 11 s on 16 vCPUs (Intel Xeon).", "HSE06+SOC single point with band energies (11 atoms, 25 k-points, bands at 2 k-points): 1.8 min on 16 vCPUs (Intel Xeon).", "Together these used 35 vCPU-minutes."]}}